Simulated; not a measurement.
{"formula": "Ba4SbAsO", "space_group": "I4mm", "property": "effective masses", "method": {"name": "r²SCAN+rVV10 without spin–orbit coupling or phonons, as the bare bands' conductivity masses, averaged over each edge's carriers at 300 K", "program": "The DFT code and BoltzTraP2 26.3.1", "known_error": "In our tests against HSE06 with spin–orbit coupling, r²SCAN's mean masses were 8% off for the electrons of 12 semiconductors and 13% off for the holes of nine, which were mostly too light."}, "notes": ["A carrier's mass is the harmonic mean over directions.", "The distance to the next band is the least at one k-point, among the states within 0.1 eV of the edge.", "Spin–orbit coupling on its heavy atoms can change the masses markedly.", "Coordinates of k are in the reciprocal axes of the conventional cell.", "The remaining notes are on the crystal's structure and ground state.", "Without spin–orbit coupling, a narrow gap in r²SCAN+rVV10 of a compound of Sb, Te, Hg or Tl can be too wide as well as too narrow.", "With spin–orbit coupling a gap in r²SCAN+rVV10 is usually too narrow, so it needn't be nearer the real one than the gap without."], "values": {"electron_mass_mₑ": 0.28, "electron_masses_by_direction_mₑ": {"in the ab plane": 0.21, "along c": 0.94}, "electron_density_of_states_mass_mₑ": 0.32, "effective_density_of_conduction_states_at_300_K_per_cm3": 4.6e+18, "conduction_bottom_at": "zone-boundary point k = (0, 0, 1)", "distance_to_the_next_conduction_band_eV": 0.38, "hole_mass_mₑ": 0.39, "hole_masses_by_direction_mₑ": {"in the ab plane": 0.28, "along c": 1.6}, "hole_density_of_states_mass_mₑ": 0.86, "effective_density_of_valence_states_at_300_K_per_cm3": 2e+19, "valence_top_at": "zone-boundary point k = (0, 0, 1)", "distance_to_the_next_valence_band_eV": 0.0}, "structure": {"cell": {"a": 5.152, "c": 18.189}, "sites": [["Ba", "2a", 0, 0, 0], ["Ba", "2a", 0, 0, 0.3555], ["Ba", "4b", 0, 0.5, 0.163], ["Sb", "2a", 0, 0, 0.8051], ["As", "2a", 0, 0, 0.5342], ["O", "2a", 0, 0, 0.1422]], "relaxed_in": "r²SCAN+rVV10", "starting_structure": "a calculated one from the Open Quantum Materials Database"}, "ground_state": {"method": "r²SCAN+rVV10", "program": "dft", "energy_above_hull_meV_per_atom": 0, "magnetic_order": "none"}, "notes_on_the_results": {"notes": ["Two bands meet at the valence top."]}, "run_times": {"this_property": ["r²SCAN+rVV10 single point with band energies, 3 runs (7 atoms, 75 k-points): from 8 s (bands at 1 k-point) to 21 s (bands at 72 k-points) on 4 vCPUs (AMD EPYC), summing to 45 s.", "r²SCAN+rVV10 single point with band energies, 4 runs (7 atoms, 75 k-points): from 12 s (bands at 118 k-points) to 14 s (bands at 320 k-points) on 16 vCPUs (AMD EPYC), summing to 53 s.", "BoltzTraP2, band interpolation and Boltzmann transport (7 atoms, 6 bands, 381 irreducible k-points): 9 s on 4 vCPUs (Intel Xeon).", "Together these used 18 vCPU-minutes."]}}